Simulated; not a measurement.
{"formula": "LaBi2O4I", "space_group": "P4/mmm", "property": "large polarons", "method": {"name": "r²SCAN, by Fröhlich's model and Feynman's solution of it, from the band masses, the Born charges and the vibrations at Γ", "program": "dft", "known_error": "In our tests on six simple semiconductors and halides, the electrons' coupling lay within 20% of the value that follows from measurements in five (listed by Devreese, arXiv:cond-mat/0004497) and was half of it in CuCl (whose measured phonon we took from memory), and holes, edges of d or f bands and compounds of Pb, Bi or Po weren't tested."}, "notes": ["Spin–orbit coupling is left out. Where an edge is made of the levels of Bi or I, other than s levels, it can change that carrier's mass severalfold, and the other values change with the mass.", "Masses are in electron masses, at the polar phonons' energy from each band edge, and α is the Fröhlich coupling. The model leaves out short-range forces, which can trap a carrier whatever its α.", "The remaining notes are on the crystal's structure and ground state.", "The gap in r²SCAN is typically 20 to 30% too narrow, by our tests.", "With spin–orbit coupling a gap in r²SCAN is usually too narrow, so it needn't be nearer the real one than the gap without."], "structure": {"cell": {"a": 4.008, "c": 9.791}, "sites": [["La", "1a", 0, 0, 0], ["Bi", "2h", 0.5, 0.5, 0.2607], ["O", "4i", 0, 0.5, 0.1539], ["I", "1b", 0, 0, 0.5]], "relaxed_in": "r²SCAN", "starting_structure": "a measured one from the Crystallography Open Database"}, "values": {"electron_frohlich_coupling": 1.36, "electron_polaron_binding_meV": 53, "electron_polaron_mass_m_e": 0.32, "hole_frohlich_coupling": 3.18, "hole_polaron_binding_meV": 126, "hole_polaron_mass_m_e": null, "mean_longitudinal_polar_phonon_meV": 39}, "ground_state": {"method": "r²SCAN", "program": "dft", "energy_above_hull_meV_per_atom": 0, "magnetic_order": "none"}, "notes_on_the_results": {"notes": ["ε∞ is 6.08 and ε₀ is 34.2, and 1/ε∞ − 1/ε₀, as a mean over directions, is 0.134. The longitudinal polar modes that screen most lie between 10 and 62 meV. One mean stands for them only roughly.", "Electrons, at Γ: the conductivity mass is 0.24, and α uses ⟨√m⟩² = 0.26. Summed over the polar modes, α is 1.36, and with a mean phonon of 39 meV the length √(ħ/2mω) is 19.7 Å. The polaron is bound by 53.2 meV, and its mass is 0.32. By direction and band, the masses run from about 0.18 to 0.59 or more, so one mass stands for them only roughly.", "Holes, at X: the conductivity mass is 0.80, and α uses ⟨√m⟩² = 1.4. Summed over the polar modes, α is 3.18, and with a mean phonon of 38 meV the length √(ħ/2mω) is 8.6 Å. The polaron is bound by 126 meV, and its mass is 2.8. With the band's anisotropy, the coupling adds to the polaron's mass, to first order, as α = 5.34 would in a round band. By direction and band, the masses run from about 0.26 to 38 or more, so one mass stands for them only roughly. The band is no ellipsoid, and by a rough estimate its warping could change the polaron's mass by over a fifth. So the polaron's mass counts as no value.", "Each band within 0.12 eV of an edge is calculated out to 0.4 Å⁻¹ from it, and interpolated smoothly between the calculated directions. The conductivity mass is from the carriers' mean squared speed in those bands, by Boltzmann's weights. Their kT is set to two fifths of the phonons' energy, so that a parabolic band's current would be carried at that energy.", "For the coupling and the range of masses, a band is taken as a parabola in each direction, which understates α and the polaron's mass where it flattens further out. Where it doesn't reach the phonons' energy, the parabola is fitted where it comes nearest to that, and is rough. In the coupling, a split-off band counts by its Boltzmann factor at 300 K, or is left out if it's over 0.04 eV away and flat in some direction. A polaron's mass is the conductivity mass times the factor that Feynman's whole solution gives for the ellipsoid that best fits its band."]}, "run_times": {"this_property": ["r²SCAN DFPT Γ-point phonons, permittivity and Born charges with their ground state (8 atoms, 100 k-points, further k-points of its own for the field's response): 26 s on 16 vCPUs (AMD EPYC).", "r²SCAN single point with band energies, 2 runs (8 atoms, 64 k-points): 10 s (bands at 49 k-points) and 10 s (bands at 56 k-points) on 4 vCPUs (AMD EPYC).", "r²SCAN single point with band energies (8 atoms, 64 k-points, bands at 169 k-points): 12 s on 4 vCPUs (Intel Xeon).", "Together these used 9.1 vCPU-minutes."]}}